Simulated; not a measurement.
{"formula": "KEuSiSe4", "space_group": "P2_1/m", "property": "Mössbauer parameters", "of": {"nucleus": "151Eu"}, "method": {"name": "r²SCAN+rVV10", "program": "dft", "known_error": "In our tests its isomer shifts missed 26 measured ones by 1.3 mm/s on average, of a range of 14."}, "notes": ["The parameters are for atoms at rest. Velocities are for the γ ray of 21.54 keV. The coupling is eQVzz, for the ground level's tabulated quadrupole moment Q of +903 mb (Stone, IAEA, INDC(NDS)-0833, 2021).", "The isomer shift is against EuF₃, from the density at the nucleus by a straight line that is fitted to the measured shifts of 26 sites. It spreads the shifts of Eu(II) about half as widely again as they are measured. For Eu(III) it has held only in oxides and a fluoride. Beside Cl and Br, r²SCAN left that ion partly divalent, and its shift 4 mm/s too low. We haven't compared this nucleus's calculated couplings with measured ones.", "Spin–orbit coupling is left out, which can move the gradients at and beside Eu. In our tests it moved some heavy elements' by next to nothing, and Bi's in Bi₂Se₃ by over half.", "The gradients are those of the magnetic state, whose order, uneven filling of the orbitals or slight distortion can give a site a gradient or an asymmetry that the structure's symmetry forbids.", "In a metal, Eu that is really trivalent or of intermediate valence can come out too nearly divalent, with a shift that is several mm/s too low.", "The remaining notes are on the crystal's structure and ground state.", "r²SCAN can make the volume of a compound of divalent Eu 5% too small."], "caution": "The crystal's structure or ground state is in some doubt; see the notes after the results.", "values": {"sites": {"Eu": {"isomer_shift_mm_per_s": -7.9, "quadrupole_coupling_mm_per_s": 10.46, "Vzz_1e21_V_per_m2": 8.32, "asymmetry": 0.34, "Vzz_axis": "along b"}}}, "structure": {"cell": {"a": 7.026, "b": 6.359, "c": 9.038, "beta": 107.05}, "sites": [["K", "2e", 0.2278, 0.25, 0.4372], ["Eu", "2e", 0.2583, 0.25, 0.9449], ["Si", "2e", 0.7296, 0.25, 0.8143], ["Se", "2e", 0.8983, 0.25, 0.0689], ["Se", "2e", 0.9165, 0.25, 0.6529], ["Se", "4f", 0.4934, 0.5098, 0.7656]], "relaxed_in": "r²SCAN+rVV10", "starting_structure": "a guess, made by putting other elements into another crystal's structure, and relaxing or resizing it with learned potentials"}, "ground_state": {"method": "r²SCAN+rVV10", "program": "dft", "energy_above_hull_meV_per_atom": 4, "magnetic_order": "antiferromagnetic"}, "notes_on_the_results": {"notes": ["No hyperfine field is given, since in our tests at Eu and Gd its contact part was 3 to 8 times the whole measured field.", "The remaining notes are on the crystal's structure and ground state.", "The crystal's relaxation began in space group P2_1 with 14 atoms in the primitive cell, and ended within 0.03 Å of the higher symmetry of space group P2_1/m.", "r²SCAN puts europium's filled 4f states too high, which often closes a gap. In that functional the crystal's electrons nearly fill whole bands, so the real one may well be a semiconductor.", "r²SCAN+rVV10 can choose the wrong magnetic order in a metal."]}, "run_times": {"this_property": ["r²SCAN+rVV10 single point with electric field gradients, 2 runs (28 atoms, spin-polarised): 25 min (80 k-points) and 54 min (140 k-points) on 16 vCPUs (Intel Xeon)."]}}